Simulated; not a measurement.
{"formula": "C9H12N4S2", "space_group": "Fdd2", "property": "Bader charges", "method": {"name": "r²SCAN+rVV10, with Bader's analysis of the density", "program": "our DFT code", "known_error": "In our tests on over 100 crystals, our DFT code's and VASP's mean charges of an element differed by 0.01 e in the median, and by about 0.3 e at most, in perchlorates, where our DFT code's match a calculation with all the electrons."}, "notes": ["Sites are numbered by element in the order of the structure's list, and are given only where an element's atoms differ by 0.05 e or more.", "A Bader charge is not an oxidation state: in a salt it's usually smaller, and in an alloy it also counts how the atoms share the space.", "Our own script averages the atoms' charges, and gives any maximum of the density on a bond between two like atoms of a non-metal or metalloid to those atoms.", "The remaining notes are on the crystal's structure and ground state.", "In a crystal of molecules, the gap in r²SCAN+rVV10 was typically 35 to 45% narrower than by G₀W₀ in our tests."], "values": {"mean_charges_e": {"C": 0.46, "H": 0.1, "N": -1.3, "S": -0.07}, "charges_of_unlike_sites_e": {"C1": 0.72, "C2": 0.65, "C3": 0.37, "C4": 0.31, "C5": 0.37, "H1": 0.15, "H2": 0.08, "H3": 0.12, "H4": 0.13, "H5": 0.08, "H6": 0.06}, "mean_basin_volumes_Å3": {"C": 9.2, "H": 6.0, "N": 10.8, "S": 31.3}}, "structure": {"cell": {"a": 13.413, "b": 35.674, "c": 4.359}, "sites": [["C", "8a", 0, 0, 0], ["C", "16b", 0.016, 0.0539, 0.6355], ["C", "16b", 0.0663, 0.3055, 0.8571], ["C", "16b", 0.0895, 0.1024, 0.2913], ["C", "16b", 0.0908, 0.2775, 0.0527], ["H", "16b", -0.0057, 0.3149, 0.7782], ["H", "16b", 0.0199, 0.1003, 0.1636], ["H", "16b", 0.0535, 0.4848, 0.6427], ["H", "16b", 0.045, 0.2583, 0.1801], ["H", "16b", 0.092, 0.1289, 0.4168], ["H", "16b", 0.0974, 0.3511, 0.3843], ["N", "16b", 0.0563, 0.0265, 0.8176], ["N", "16b", 0.0957, 0.071, 0.5022], ["S", "16b", 0.1054, 0.4361, 0.0858]], "relaxed_in": "r²SCAN+rVV10", "starting_structure": "a measured one from the Crystallography Open Database"}, "ground_state": {"method": "r²SCAN+rVV10", "program": "our DFT code", "energy_above_hull_meV_per_atom": 183, "magnetic_order": "none"}, "run_times": {"this_property": ["Our DFT code, r²SCAN+rVV10 single point with Bader charges (54 atoms, 120 k-points): 34 s on 16 vCPUs (AMD EPYC)."]}}